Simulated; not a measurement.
{"formula": "Ba3SrCo4O12", "space_group": "Pmm2", "property": "altermagnetism and spin splitting", "method": {"name": "r²SCAN+U (U = 2.3 eV on Co)", "program": "dft", "known_error": "Its classing of a given order agreed with a second analysis for all 137 antiferromagnets in our tests, so it is as sure as the calculated order and structure."}, "notes": ["These values belong to the calculated collinear order, which may well not be the real one, and another order would have others.", "The remaining notes are on the crystal's structure and ground state.", "In our tests on oxides, the gap in r²SCAN with a U missed measured ones by 0.5 eV on average, and was about as often too wide as too narrow.", "r²SCAN+U can choose the wrong magnetic order, or give one to a crystal that really has none."], "caution": "The crystal's structure or ground state is in some doubt; see the notes after the results.", "structure": {"cell": {"a": 4.749, "b": 5.611, "c": 9.705}, "sites": [["Ba", "1a", 0, 0, 0], ["Ba", "1b", 0, 0.5, 0.4976], ["Ba", "1c", 0.5, 0, 0.6665], ["Sr", "1d", 0.5, 0.5, 0.1645], ["Co", "2e", 0.2498, 0, 0.329], ["Co", "2f", 0.2498, 0.5, 0.8365], ["O", "1a", 0, 0, 0.4804], ["O", "1b", 0, 0.5, 0.9872], ["O", "1c", 0.5, 0, 0.1788], ["O", "1d", 0.5, 0.5, 0.6859], ["O", "2g", 0, 0.2236, 0.2552], ["O", "2g", 0, 0.2785, 0.7605], ["O", "2h", 0.5, 0.2249, 0.4013], ["O", "2h", 0.5, 0.28, 0.9133]], "relaxed_in": "r²SCAN+U (U = 2.3 eV on Co)", "starting_structure": "a calculated one from the Materials Project"}, "values": {"is_altermagnet": false, "largest_spin_moment_within_a_sphere_μB": 0.97, "best_other_order_less_best_altermagnet_meV_per_magnetic_atom": -36}, "ground_state": {"method": "r²SCAN+U", "program": "dft", "energy_above_hull_meV_per_atom": 11, "magnetic_order": "antiferromagnetic", "kind_of_order_is_decided_in_this_method": false}, "notes_on_the_results": {"notes": ["In the calculated order, spins are parallel out to 4.75 Å, and opposed in half of the Co1–Co2 pairs at 5.54 Å and in all of the Co1–Co1 pairs at 5.61 Å. An element's sites are numbered as they come in the structure. The real crystal's pattern can be another.", "It isn't an altermagnet, since a translation takes one spin's atoms to the other's, which makes the two spins' bands the same at every k-point. Of the orders that were searched, the best altermagnet lies 36 meV per Co higher. That compares the best order of each sort on the structure and k-points of the search's rougher runs, and so leaves out what each gains by relaxing.", "The remaining notes are on the crystal's structure and ground state.", "The magnetic order is undecided, since the lowest states are too close to rank with confidence.", "The gap depends on the order: in r²SCAN+U and on the same k-points, another state, with a net moment of 4.0 μB per formula unit, has a gap that is 0.10 eV narrower."]}}